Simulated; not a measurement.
{"formula": "NiF3", "space_group": "R-3", "property": "band gap and magnetic moments under pressure", "method": {"name": "r²SCAN+U (U = 2.4 eV on Ni), from cells of slightly less and more volume with the shape and atoms relaxed, at 0 K", "program": "dft", "known_error": "In our tests of r²SCAN on nine mostly stiff crystals without moments, the gap's dE/d ln V was on average 1.0 eV from the measured one and its dE/dP 7 meV per GPa, though a soft crystal's error per GPa can be many times that, and those tests say nothing of a magnet's slopes."}, "notes": ["The remaining notes are on the crystal's structure and ground state.", "In our tests on five chlorides and bromides, the gap in r²SCAN with a U was up to 1.5 eV too narrow. We have tested no fluoride, whose gap may be several eV too narrow.", "r²SCAN+U can choose the wrong magnetic order, or give one to a crystal that really has none."], "caution": "Some of these results are doubtful; see the notes after them.", "values": {"gap_slope_with_pressure_meV_per_GPa": 19.8, "gap_slope_with_log_volume_eV": -1.06, "least_direct_gap_slope_with_log_volume_eV": 0.17, "log_moment_slope_with_log_volume": 0.21, "hydrostatic_bulk_modulus_GPa": 53.5}, "structure": {"cell": {"a": 4.778, "c": 13.001}, "sites": [["Ni", "3a", 0, 0, 0], ["Ni", "3b", 0, 0, 0.5], ["F", "18f", 0.0212, 0.3687, 0.2462]], "relaxed_in": "r²SCAN+U (U = 2.4 eV on Ni)", "starting_structure": "a calculated one from the Materials Project"}, "ground_state": {"method": "r²SCAN+U", "program": "dft", "energy_above_hull_meV_per_atom": 0, "band_gap_eV": 1.41, "magnetic_order": "ferromagnetic"}, "notes_on_the_results": {"notes": ["With 2% less and more volume (steps of 0.02 in ln V), and the shape and atoms relaxed, in the same magnetic order, the pressure changes by +1.13 and −1.01 GPa, which is a bulk modulus of 53.5 GPa. Each 1% of volume changes a by 0.48% and c by 0.03%.", "The r²SCAN+U gap changes by +20 meV when squeezed and by −22 meV when stretched, so dE/d ln V is −1.06 eV and dE/dP is 19.8 meV per GPa.", "The least direct gap changes by −5 meV when squeezed and by +2 meV when stretched, so its dE/d ln V is 0.17 eV and its dE/dP is −3.1 meV per GPa. The two sides differ, so that slope is rough.", "The integral of the spin density's size, which is 0.28 μB per atom, changes by −0.39% when squeezed and by +0.47% when stretched, so d ln m/d ln V is 0.21. The net moment doesn't change.", "A slope of under 1 eV in the volume is within the method's error, so even its sign is unsure."]}, "run_times": {"this_property": ["r²SCAN+U relaxation in a fixed cell, 5 runs (8 atoms, 448 k-points, spin-polarised): from 13 s (1 step) to 70 s (3 steps) on 16 vCPUs (AMD EPYC), summing to 2.7 min.", "r²SCAN+U single point with band energies, 3 runs (8 atoms, 448 k-points, bands at 43 k-points, spin-polarised): 37 to 39 s each on 4 vCPUs (AMD EPYC), summing to 1.9 min.", "Together these used 51 vCPU-minutes."]}}